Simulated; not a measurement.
{"formula": "ScW2Al4", "space_group": "I4/mmm", "property": "electric field gradients and quadrupole couplings", "method": {"name": "r²SCAN", "program": "dft", "known_error": "In our tests on 74 crystals, 83 quadrupole couplings of various elements lay typically 10% from the measured ones, and within 25% four times in five, though small ones can be far off."}, "notes": ["The gradients are for atoms at rest. Vzz is the tensor's principal value of largest size. A coupling is the size of eQVzz/h, for the isotope's tabulated quadrupole moment Q (Stone, IAEA, INDC(NDS)-0833, 2021).", "Spin–orbit coupling is left out, which can move the gradients at and beside W. In our tests it moved some heavy elements' by next to nothing, and Bi's in Bi₂Se₃ by over half.", "We haven't compared a gradient at W with measurement, so the known error doesn't cover it."], "caution": "Some of these results are doubtful; see the notes after them.", "structure": {"cell": {"a": 6.604, "c": 5.289}, "sites": [["Sc", "2a", 0, 0, 0], ["W", "4d", 0, 0.5, 0.25], ["Al", "8h", 0.304, 0.304, 0]], "relaxed_in": "r²SCAN", "starting_structure": "a calculated one, made by putting other elements into a structure from the Materials Project or the Crystallography Open Database and relaxing it with the learned potential PET-OMat"}, "values": {"sites": {"Sc": {"Vzz_1e21_V_per_m2": 0.36, "asymmetry": 0.0, "isotope": "45Sc", "quadrupole_coupling_size_MHz": 1.91, "highest_NQR_line_MHz": 0.41}, "W": {"Vzz_1e21_V_per_m2": -35.5, "asymmetry": 0.0}, "Al": {"Vzz_1e21_V_per_m2": -3.3, "asymmetry": 0.31, "Vzz_axis": "at right angles to c", "isotope": "27Al", "quadrupole_coupling_size_MHz": 11.7, "highest_NQR_line_MHz": 3.44}}}, "ground_state": {"method": "r²SCAN", "program": "dft", "energy_above_hull_meV_per_atom": 18, "magnetic_order": "none"}, "notes_on_the_results": {"notes": ["By Löwdin's projections, Al's p orbital along the axis of Vzz holds 0.88 electrons, and the two across it 0.75 each on average. These counts move charge from anions to cations, so they compare only between sites with like neighbours, and to about 0.03 electron. In our tests an imbalance of under 0.2 electron followed the gradient poorly.", "At Sc and W, a coarser mesh of k-points may change the gradient by up to a quarter, or by 0.04 × 10²¹ V/m² where it is small."]}, "run_times": {"this_property": ["r²SCAN single point with electric field gradients (7 atoms, 16×16×16 k-mesh): 10 s on 16 vCPUs (AMD EPYC).", "r²SCAN single point with electric field gradients (7 atoms, 12×12×12 k-mesh): 12 s on 4 vCPUs (AMD EPYC).", "r²SCAN single point (7 atoms, 768 k-points): 10 s on 4 vCPUs (AMD EPYC).", "Together these used 4.1 vCPU-minutes."]}}